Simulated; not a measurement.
{"formula": "BaMnO4", "space_group": "P2_12_12_1", "property": "effective masses", "method": {"name": "r²SCAN+U without spin–orbit coupling or phonons, as the bare bands' conductivity masses, averaged over each edge's carriers at 300 K", "program": "The DFT code and BoltzTraP2 26.3.1"}, "notes": ["A carrier's mass is the harmonic mean over directions.", "The distance to the next band is the least at one k-point, among the states within 0.1 eV of the edge.", "A density-of-states mass is that of one band with both spins which would hold as many carriers.", "The moments are held in their order, which a real crystal may have lost at 300 K. Another order, even of nearly the same energy, can halve or double a heavy mass.", "Values are capped at 50 mₑ. A heavier mass is only rough, and the interpolation's noise can make it far too light.", "These masses can depend strongly on the U, and with the same U two codes differed by a quarter in one of our tests. Real carriers in such a crystal may hop as small polarons, which are left out.", "Coordinates of k are in the reciprocal axes of the conventional cell.", "The remaining notes are on the crystal's structure and ground state.", "In our tests on oxides, the gap in r²SCAN with a U missed measured ones by 0.5 eV on average, and was about as often too wide as too narrow.", "r²SCAN+U can choose the wrong magnetic order, or give one to a crystal that really has none.", "With a U, an order of the d orbitals can distort a crystal far more than it really does."], "caution": "Some of these results are doubtful; see the notes after them.", "structure": {"cell": {"a": 5.485, "b": 7.324, "c": 9.106}, "sites": [["Ba", "4a", 0.248, 0.0969, 0.183], ["Mn", "4a", 0.2477, 0.4424, 0.5574], ["O", "4a", 0.0079, 0.4299, 0.0803], ["O", "4a", 0.0078, 0.5729, 0.5856], ["O", "4a", 0.2428, 0.372, 0.3882], ["O", "4a", 0.2472, 0.2823, 0.6814]], "relaxed_in": "r²SCAN+U (U = 1.7 eV on Mn)", "starting_structure": "a calculated one from the Materials Project"}, "values": {"electron_mass_mₑ": 11, "electron_masses_by_direction_mₑ": {"along a": 8.4, "along c": 12, "along b": 15}, "electron_density_of_states_mass_mₑ": 9.1, "effective_density_of_conduction_states_at_300_K_per_cm3": 6.9e+20, "conduction_bottom_at": "zone-boundary point k = (0, 0.5, 0)", "distance_to_the_next_conduction_band_of_its_spin_eV": 0.0, "distance_to_the_conduction_bottom_of_the_other_spin_eV": 0.98, "hole_mass_mₑ": 9.1, "hole_masses_by_direction_mₑ": {"along a": 4.4, "along b": 12, "along c": "over 50"}, "hole_density_of_states_mass_mₑ": 11, "effective_density_of_valence_states_at_300_K_per_cm3": 8.6e+20, "valence_top_at": "zone-boundary point k = (0.5, 0.5, 0)", "distance_to_the_next_valence_band_of_its_spin_eV": 0.0, "distance_to_the_valence_top_of_the_other_spin_eV": 1.38}, "ground_state": {"method": "r²SCAN+U", "program": "dft", "energy_above_hull_meV_per_atom": 69, "magnetic_order": "ferromagnetic"}, "notes_on_the_results": {"notes": ["Two bands of one spin meet at the conduction bottom, to within 5 meV.", "Holes, whose edge lies at the zone-boundary point k = (0.5, 0.5, 0): 4.44 mₑ along a, 11.5 along b and 60 along c, with a harmonic mean of 9.12. Their density-of-states mass, that of one band with both spins which would hold as many carriers as all their valleys do, is 10.6 mₑ. Two bands of one spin meet at the edge, to within 5 meV. The other spin's edge lies about 1.38 eV lower.", "The gap of these bands, 0.37 eV, is well under HSE06's, 1.84, but HSE06 can overstate the gaps of such compounds, so either may be the nearer.", "The real crystal may be a metal, without these band edges.", "The remaining notes are on the crystal's structure and ground state.", "The crystal's relaxation began in space group Pnma with 24 atoms in the primitive cell, and didn't keep that symmetry."], "on_the_method": {"known_error": "We have no test on magnets or on bands as narrow as its electrons' and holes', whose masses depend strongly on the functional and the U, and whose real carriers often hop as small polarons."}}, "run_times": {"this_property": ["r²SCAN+U single point with band energies, 6 runs (24 atoms, 120 k-points, spin-polarised): from 32 s (bands at 2 k-points) to 2.6 min (bands at 320 k-points) on 16 vCPUs (AMD EPYC), summing to 9.6 min.", "BoltzTraP2, band interpolation and Boltzmann transport (24 atoms, 8 bands, 304 irreducible k-points): 4 s on 4 vCPUs (AMD EPYC).", "Together these used 2.6 vCPU-hours."]}}